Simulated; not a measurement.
{"formula": "MnSeO3", "space_group": "P2_1/c", "property": "surface energy and band edges", "of": {"face": "(0 0 1)", "terminations": ["O, with Se at 0.10 Å beneath it as cut", "MnO, with O at 0.15 Å beneath it as cut"]}, "method": {"name": "r²SCAN+U (U = 1.7 eV on Mn) on a slab, with HSE06 for the band edges that are marked so", "program": "dft", "known_error": "Magnets with a gap are untested, and on ten faces of other crystals ionisation energies were on average 0.8 eV too low in r²SCAN and 0.4 eV off in HSE06, and up to 1.7 and 1.1 too low. No slab in those tests had a U."}, "notes": ["The slab was started in the crystal's magnetic order, and no other was tried at the face.", "The band edges are the crystal's own, and leave out the face's states in the gap, which either side may hold.", "The moments are sizes, for each element's outermost atoms, however deep those lie. Each is within a sphere whose radius is about 0.4 of its atom's shortest bond, so a change in that bond at the face changes the value by that alone.", "The cut breaks 11.4 Mn–O (2.06 to 2.32 Å) bonds per nm², for the two new faces together.", "The slab's two sides differ, so its energy and stress are their means, and any pair of numbers is in the order of the terminations.", "With a U, the d or f electrons at a face may have several states, and no other was sought.", "The slab is bare and stoichiometric. A learned potential (PET-OMat) chose its cut and starting positions, from which r²SCAN+U relaxed it, with its middle held. A reconstruction may have been missed.", "The remaining notes are on the crystal's structure and ground state.", "A real form can lie above another if it is made at high pressure or temperature. DFT can also misrank two forms, as r²SCAN puts rutile above anatase, and hcp Co above bcc.", "In our tests on oxides, the gap in r²SCAN with a U missed measured ones by 0.5 eV on average, and was about as often too wide as too narrow.", "r²SCAN+U can choose the wrong magnetic order, or give one to a crystal that really has none."], "caution": "Some of these results are doubtful; see the notes after them.", "values": {"mean_surface_energy_J_per_m2": 0.41, "ionisation_energy_eV": [5.94, 5.92], "electron_affinity_eV": [2.19, 2.17], "ionisation_energy_hse06_eV": [6.55, 6.53], "electron_affinity_hse06_eV": [1.8, 1.79], "filled_surface_states_above_valence_top_eV": 0.25, "empty_surface_states_below_conduction_bottom_eV": 0.32, "mean_tensile_surface_stress_averaged_over_directions_N_per_m": -0.1, "outer_atoms_move_out_from_slab_middle_A": [{"O": 0.24}, {"Mn": -1.16, "O": -1.16}], "moment_within_spheres_of_topmost_atoms_μB": [{"Mn": 4.08}, {"Mn": 4.11}], "their_moment_within_spheres_in_the_crystal_μB": [{"Mn": 4.15}, {"Mn": 4.19}]}, "structure": {"cell": {"a": 5.269, "b": 8.353, "c": 13.798, "beta": 98.89}, "sites": [["Mn", "4e", 0.0298, 0.2343, 0.2508], ["Mn", "4e", 0.4193, 0.0767, 0.6021], ["Se", "4e", 0.1331, 0.7177, 0.5034], ["Se", "4e", 0.4854, 0.5376, 0.3144], ["O", "4e", 0.0136, 0.2403, 0.8986], ["O", "4e", 0.1157, 0.2474, 0.091], ["O", "4e", 0.2291, 0.0446, 0.7406], ["O", "4e", 0.3087, 0.6082, 0.0016], ["O", "4e", 0.3302, 0.0633, 0.2756], ["O", "4e", 0.3567, 0.7244, 0.322]], "relaxed_in": "r²SCAN+U (U = 1.7 eV on Mn)", "starting_structure": "a measured one from the Crystallography Open Database", "slab": {"atoms": 80, "thickness_A": 27.3, "surface_cell": {"a": 5.27, "b": 8.35, "gamma": 90.0}}}, "ground_state": {"method": "r²SCAN+U", "program": "dft", "energy_above_hull_meV_per_atom": 6, "magnetic_order": "antiferromagnetic"}, "notes_on_the_results": {"notes": ["Relaxing moves O atoms by up to 1.9 Å, so the values are of a face that has rearranged, and may no longer end as it was cut.", "The remaining notes are on the crystal's structure and ground state.", "The crystal lies 6 meV per atom above another structure of this formula, a measured one (COD 7008301) in space group P2_1/c too but with its atoms arranged differently."]}, "run_times": {"this_property": ["The learned potential PET-OMat, first guess at the structure, which DFT may not use (40 atoms): 13 s on 4 vCPUs (AMD EPYC).", "The learned potential PET-OMat, screening and relaxations of candidate slabs, 4 runs: from 3.3 min (at most 96 atoms, 1 face) to 25 min (at most 200 atoms, 11 faces) on 16 vCPUs, summing to 37 min.", "r²SCAN+U relaxation in a fixed cell, 6 runs (spin-polarised, cell with vacuum): from 61 s (40 atoms, 8 k-points, 6 steps) to 7.5 min (120 atoms, 8 k-points, 8 steps) on 16 vCPUs (AMD EPYC), summing to 21 min.", "r²SCAN+U single point, 13 runs (spin-polarised): from 24 s (40 atoms, 6 k-points, cell with vacuum) to 3.3 min (120 atoms, 8 k-points, cell with vacuum) on 16 vCPUs, summing to 16 min.", "r²SCAN+U single point with band energies, 5 runs (spin-polarised): from 23 s (40 atoms, 18 k-points, bands at 1 k-point) to 11 min (120 atoms, 8 k-points, bands at 22 k-points, cell with vacuum) on 16 vCPUs (AMD EPYC), summing to 24 min.", "HSE06 single point (40 atoms, 18 k-points, spin-polarised): 73 s on 32 vCPUs (AMD EPYC).", "HSE06 single point, 3 runs (spin-polarised, cell with vacuum): from 2.7 min (40 atoms, 6 k-points) to 5.5 min (80 atoms, 3 k-points) on 16 vCPUs, summing to 13 min.", "Together these used 30 vCPU-hours.", "These runs were for 3 cuts of its faces together."]}}